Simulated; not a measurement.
{"formula": "Zr2PtSi2", "space_group": "Immm", "property": "band gap", "method": {"name": "HSE06, without phonons or spin–orbit coupling", "program": "dft", "known_error": "In our tests HSE06 closed several narrow gaps, of up to 0.3 eV, and an optical one of 0.75 eV. A zero can also be false where the real crystal has a lower symmetry."}, "structure": {"cell": {"a": 3.797, "b": 5.392, "c": 8.268}, "sites": [["Zr", "4i", 0, 0, 0.2956], ["Pt", "2b", 0, 0.5, 0.5], ["Si", "4g", 0, 0.2812, 0]], "relaxed_in": "r²SCAN", "starting_structure": "a calculated one from the Alexandria database"}, "values": {"band_gap_eV": 0.0, "band_gap_with_spin_orbit_eV": null}, "ground_state": {"method": "r²SCAN", "program": "dft", "energy_above_hull_meV_per_atom": 34, "band_gap_eV": 0.0, "band_gap_with_spin_orbit_eV": 0.0, "magnetic_order": "none"}, "notes_on_the_results": {"notes": ["HSE06 with spin–orbit coupling wasn't run, since so plain a metal would have no gap with it either."]}, "run_times": {"this_property": ["HSE06 single point with band energies (5 atoms, 256 k-points, bands at 9 k-points): 16 s on 16 vCPUs (AMD EPYC)."]}}